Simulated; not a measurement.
{"formula": "Y4Mg5", "space_group": "I4/mmm", "property": "magnetic ground state among collinear orders", "method": {"name": "r²SCAN", "program": "dft", "known_error": "On metals with no moment on V to Ni or in an f shell in our tests, it told rightly whether a magnet has a net moment or is an antiferromagnet in 4 of 7, gave moments to 7 of 18 that have no magnetic order, and made weak magnets' moments several times too large. Its competing phases and elements may have used any of our builds. Put on one zero, their energies agreed within 0.13 meV per atom in nine of ten, but about one magnetic run in fifty ended in another state."}, "notes": ["The moments are spins alone, and a site's is that within a sphere whose radius is about 0.4 of its atom's shortest bond.", "A label such as Mg1 counts that element's sites, in the structure's order.", "The polarisation is averaged over about 0.1 eV.", "r²SCAN can give a metal moments that are too large, or that the real one lacks, and can choose the wrong order."], "caution": "Some of these results are doubtful; see the notes after them.", "values": {"magnetic_order": "ferromagnetic", "kind_of_order_is_decided_in_this_method": false, "net_moment_μB_per_formula_unit": 0.96, "magnetisation_T": 0.045, "site_moments_μB": {"Y": 0.06, "Mg1": 0.15}, "spin_polarisation_at_fermi_level_percent": 34, "list_of_orders": [{"order": "parallel spins", "energy_meV_per_magnetic_atom": 0}, {"order": "no moments", "energy_meV_per_magnetic_atom": 33}]}, "structure": {"cell": {"a": 9.935, "c": 5.044}, "sites": [["Y", "8i", 0.3223, 0, 0], ["Mg", "2a", 0, 0, 0], ["Mg", "8h", 0.3401, 0.3401, 0]], "relaxed_in": "r²SCAN", "starting_structure": "a calculated one from the Alexandria database"}, "ground_state": {"method": "r²SCAN", "program": "dft", "energy_above_hull_meV_per_atom": 66}, "notes_on_the_results": {"notes": ["A rougher run with slight opposed spins ended close enough in energy to parallel spins that those may not be the lowest, so the kind of order isn't decided.", "By their coarse meshes of k-points, the list's energies can be several meV off.", "This is the lowest state found from five collinear starts. The list's distances and energies, per magnetic atom, are from rougher runs with fewer k-points, on the structure relaxed from parallel spins. With the full k-points, and relaxed only where that promised a gain, the best other state lies 37 meV per magnetic atom higher. Most of the moment lies outside the spheres of the atoms that count as magnetic, so these energies aren't couplings between those atoms' spins. One rougher run, whose opposed spins are slight within the atomic spheres, ended 8.6 meV per magnetic atom above parallel spins, and isn't counted among the other states. So parallel spins may lead by less or not at all. The atoms that count as magnetic here are 1/5 of the Mg."]}}